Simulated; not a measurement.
{"formula": "NaCrSi2O6", "space_group": "C2/c", "property": "the elastic constants, and the bulk, shear and Young's moduli, in a hybrid", "method": {"name": "small strains in a hybrid, starting from the crystal as relaxed in B3LYP", "program": "dft", "run_in": "B3LYP", "as_run": ["The DFT code strained the relaxed crystal in B3LYP. Its stresses aren't corrected for its coarse k-mesh, since we make no such correction for a magnetic insulator."], "in_general": "The crystal is strained slightly along each independent direction, in the hybrid that relaxed it and its own magnetic order. Each cell's atoms are relaxed on a coarse k-mesh, and r²SCAN's change of stress on a fine one corrects for that, except in a magnetic or correlated insulator, or where a strain nearly closes r²SCAN's gap. The moduli are Hill's means at 0 K. The DFT code relaxes the crystal and each strained cell's atoms, and gives the stresses. Our own scripts combine them and fit the constants."}, "notes": ["The DFT code strained the relaxed crystal in B3LYP. Its stresses aren't corrected for its coarse k-mesh, since we make no such correction for a magnetic insulator."], "structure": {"cell": {"a": 9.683, "b": 8.78, "c": 5.331, "beta": 108.15}, "sites": [["Na", "4e", 0, 0.2046, 0.25], ["Cr", "4e", 0, 0.5939, 0.25], ["Si", "8f", 0.2072, 0.0906, 0.7628], ["O", "8f", 0.1147, 0.4213, 0.137], ["O", "8f", 0.1379, 0.2565, 0.6989], ["O", "8f", 0.1485, 0.0046, 0.9829]], "relaxed_in": "B3LYP", "starting_structure": "a measured one from the Crystallography Open Database"}, "values": {"bulk_modulus_in_GPa": 130, "shear_modulus_in_GPa": 79, "Young's_modulus_in_GPa": 197}, "notes_on_the_results": {"notes": ["Elastic constants in GPa (atoms relaxed under strains of about 1%, x along a and y in the plane of a and b): C₁₁ = 215, C₁₂ = 89.2, C₁₃ = 57.2, C₂₂ = 225, C₂₃ = 73.7, C₃₃ = 300, C₄₄ = 76.2, C₅₅ = 60.4, C₆₆ = 98.0, C₁₅ = 16.8, C₂₅ = 5.5, C₃₅ = 6.5, C₄₆ = −0.3.", "A polycrystal, by Hill's mean: bulk modulus 130 GPa, shear modulus 79.2 GPa, Young's modulus 197 GPa, Poisson's ratio 0.25."]}, "run_times": {"this_calculation": ["B3LYP relaxation in a fixed cell for the elastic constants, 9 runs (20 atoms, 30 k-points, spin-polarised): from 27 s (1 step) to 85 s (6 steps) on 16 vCPUs, summing to 8.0 min."]}}